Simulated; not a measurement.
{"formula": "CeCuAl", "space_group": "P-62m", "property": "plasma frequency and Fermi velocity", "method": {"name": "r²SCAN", "program": "The DFT code and BoltzTraP2 26.3.1", "known_error": "In our tests on 28 metals, its plasma frequencies missed the measured ones by 13% in the median and were mostly too high, most of all in the magnets Fe and FeSn, at 1.7 and 2.6 times the measured."}, "notes": ["BoltzTraP2 interpolated the bands from 3184 irreducible k-points. The sums over the Fermi surface are at 300 K, without spin–orbit coupling. The plasma frequency is Drude's, unscreened. All electrons are taken to have one mean free path λ, which isn't calculated. Correlations that make electrons heavier are left out.", "These are the figures of the magnetic order that is given, and can change much with that order.", "Where Ce's 4f states lie at the Fermi level, their correlation can make the real velocity and plasma frequency far lower.", "The remaining notes are on the crystal's structure and ground state.", "r²SCAN leaves the 4f electron of trivalent Ce at the Fermi level, which can make an insulator a metal. A partly filled 4f shell has several states in r²SCAN, and a calculation can end in one that is up to 0.1 eV per atom above the lowest.", "r²SCAN can give a metal moments that are too large, or that the real one lacks, and can choose the wrong order."], "caution": "The crystal's structure or ground state is in some doubt; see the notes after the results.", "values": {"plasma_frequency_eV": 1.27, "rms_fermi_velocity_1e5_m_per_s": 1.08, "resistivity_times_mean_free_path_1e-16_ohm_m2": 39.4, "lowest_plasma_frequency_eV": 1.05, "highest_plasma_frequency_eV": 1.61, "resistivity_times_mean_free_path_along_best_axis_1e-16_ohm_m2": 25.6, "resistivity_times_mean_free_path_along_worst_axis_1e-16_ohm_m2": 53.9}, "structure": {"cell": {"a": 7.035, "c": 4.231}, "sites": [["Ce", "3f", 0.4238, 0, 0], ["Cu", "1a", 0, 0, 0], ["Cu", "2d", "1/3", "2/3", 0.5], ["Al", "3g", 0.7701, 0, 0.5]], "relaxed_in": "r²SCAN", "starting_structure": "a calculated one from the Materials Project"}, "ground_state": {"method": "r²SCAN", "program": "dft", "energy_above_hull_meV_per_atom": 5, "magnetic_order": "antiferromagnetic"}, "notes_on_the_results": {"notes": ["The plasma frequency is 1.05 eV in the ab plane and 1.61 along c, with a root mean square of 1.27. On their own k-mesh, these sums have 1.07 states per eV and atom at the Fermi level.", "The resistivity times λ is 53.9 × 10⁻¹⁶ Ω m² in the ab plane and 25.6 along c, with a harmonic mean of 39.4.", "The remaining notes are on the crystal's structure and ground state.", "The crystal lies 5 meV per atom above another structure of this formula, one built by analogy with a form of CeAuAl, in space group Pnma.", "In its magnetic order, a distortion shifts atoms by up to 0.01 Å, which is averaged out in the structure that is given."]}, "run_times": {"this_property": ["r²SCAN single point with band energies, 21 runs (18 atoms, 288 k-points, spin-polarised): from 18 min (bands at 214 k-points) to 31 min (bands at 320 k-points) on 16 vCPUs (AMD EPYC), summing to 7.6 h.", "BoltzTraP2, band interpolation and Boltzmann transport, 4 runs (18 atoms, 28 bands): from 5 s (64 irreducible k-points) to 20 s (1,176 irreducible k-points) on 4 vCPUs, summing to 36 s.", "BoltzTraP2, band interpolation and Boltzmann transport (18 atoms, 28 bands, 3,184 irreducible k-points): 42 s on 32 vCPUs (AMD EPYC).", "Together these used 122 vCPU-hours."]}}